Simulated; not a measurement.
{"formula": "Zr3Pd2PtGa3", "space_group": "P-6", "property": "relaxed structure and formation energy", "method": {"name": "r²SCAN", "program": "dft", "known_error": "On alloys and other crystals with few anions or none in our tests, it missed measured formation enthalpies by 0.05 eV per atom and volumes by 1.5% on average. Its competing phases and elements may have used any of our builds. Put on one zero, their energies agreed within 0.13 meV per atom in nine of ten, but about one magnetic run in fifty ended in another state."}, "notes": ["A learned potential took the relaxation's first steps, and DFT finished it. No distortion of lower symmetry was looked for, except any that an order of spins or orbitals brings, so the crystal may be unstable against one.", "The values with spin–orbit coupling rest on a further run, with no atom moved. All the others leave it out.", "The hull is built from a list of measured and predicted phases of these elements, in the same method. Most of those were relaxed by a learned potential and then loosely by DFT, which in a few left the potential's cell as it was.", "In our tests the cohesive energies of 22 transition metals missed by 0.4 eV per atom on average, and a compound carries its elements' errors in proportion.", "The states at the Fermi level are averaged over about 0.1 eV.", "A label such as Zr1 counts that element's sites, in the structure's order.", "Our list of phases has no other structure of this formula, so none was compared."], "values": {"formation_energy_eV_per_atom": -0.899, "energy_above_hull_meV_per_atom": 4, "cohesive_energy_eV_per_atom": 5.28, "band_gap_eV": 0.0, "states_at_fermi_level_per_eV_per_atom": 0.4, "unenhanced_sommerfeld_coefficient_mJ_per_K2_per_mol_of_atoms": 0.93, "density_g_per_cm3": 9.42, "volume_Å3_per_atom": 17.45, "magnetic_order": "none", "formation_energy_with_spin_orbit_eV_per_atom": -0.899, "band_gap_with_spin_orbit_eV": 0.0, "states_at_fermi_level_with_spin_orbit_per_eV_per_atom": 0.38, "dimensions_of_bonding": 3, "is_polar": false, "nearest_neighbours_Å": {"Pd–Ga": 2.6, "Pt–Ga": 2.69, "Zr–Pt": 2.77, "Zr–Pd": 2.79}, "neighbours": {"Zr1": "2 Pt at 2.77 Å, 3 Pd (1 at 2.87 and 2 at 2.88 Å), 6 Ga (2 at 2.97, 2 at 3.00 and 2 at 3.17 Å) and 4 Zr (2 at 3.53 and 2 at 3.59 Å)", "Zr2": "3 Pd (2 at 2.79 and 1 at 2.88 Å), 2 Pt at 2.85 Å, 6 Ga (2 at 2.97, 2 at 3.03 and 2 at 3.16 Å) and 4 Zr (2 at 3.53 and 2 at 3.54 Å)", "Pd1 and Pd2": "6 Ga at 2.60 Å and 3 Zr at 2.87 to 2.88 Å", "Pd3": "3 Ga at 2.66 Å, 6 Zr (3 at 2.79 and 3 at 2.88 Å) and 1 Pd at 3.06 Å", "Pt": "3 Ga at 2.69 Å, 6 Zr (3 at 2.77 and 3 at 2.85 Å) and 1 Pt at 3.06 Å", "Ga": "3 Pd (2 at 2.60 and 1 at 2.66 Å), 1 Pt at 2.69 Å and 6 Zr at 2.97 to 3.17 Å"}, "shortest_distances_of_other_pairs_Å": {"Ga–Ga": 3.31}, "lowest_mixture_of_other_formulas": [{"formula": "ZrPdGa", "space_group": "P2_1/m", "share_of_atoms": 0.667, "formation_energy_eV_per_atom": -0.814, "structure_is_by_analogy": true}, {"formula": "ZrPtGa", "space_group": "P-62c", "share_of_atoms": 0.333, "formation_energy_eV_per_atom": -1.08, "structure_is_from": "the Materials Project"}], "energy_above_that_mixture_meV_per_atom": 4}, "structure": {"cell": {"a": 7.177, "c": 7.043}, "sites": [["Zr", "3j", 0.0201, 0.4102, 0], ["Zr", "3k", 0.4137, 0.0252, 0.5], ["Pd", "1a", 0, 0, 0], ["Pd", "1b", 0, 0, 0.5], ["Pd", "2h", "1/3", "2/3", 0.2827], ["Pt", "2i", "2/3", "1/3", 0.2176], ["Ga", "6l", 0.0037, 0.7355, 0.25]], "relaxed_in": "r²SCAN", "before_relaxation": {"source": "a guess, made by putting other elements into another crystal's structure, and relaxing or resizing it with learned potentials", "space_group": "P-6", "cell": {"a": 7.197, "c": 7.01}, "sites": [["Zr", "3j", 0.0157, 0.4058, 0], ["Zr", "3k", 0.411, 0.0232, 0.5], ["Pd", "1a", 0, 0, 0], ["Pd", "1b", 0, 0, 0.5], ["Pd", "2h", "1/3", "2/3", 0.2808], ["Pt", "2i", "2/3", "1/3", 0.2218], ["Ga", "6l", 0.0043, 0.7371, 0.2502]]}}, "notes_on_the_results": {"notes": ["The formation energy is relative to ω-Zr (lower in r²SCAN than its usual form), fcc Pd (ferromagnetic in r²SCAN, unlike the real metal; the moments lower that metal by about 10 meV per Pd atom), fcc Pt and α-Ga.", "The relaxed crystal is itself among the listed phases, one built by analogy with a form of Hf₃Pd₂PtGa₃.", "No lower state came from starting with parallel spins."]}, "run_times": {"relaxation_and_ground_state": ["The learned potential PET-MAD, first guess at the structure, which DFT may not use (18 atoms): 10 s on 4 vCPUs (AMD EPYC).", "r²SCAN single point, 2 runs (18 atoms): 13 s (5×5×5 k-mesh, light settings) and 23 s (4×4×4 k-mesh, spin-polarised) on 4 vCPUs (AMD EPYC).", "r²SCAN single point, 3 runs (18 atoms): from 12 s (5×5×5 k-mesh, spin-polarised, light settings) to 15 s (7×7×7 k-mesh) on 16 vCPUs (AMD EPYC), summing to 40 s.", "r²SCAN relaxation (18 atoms, 150 k-points, 6 steps): 26 s on 16 vCPUs (Intel Xeon).", "r²SCAN single point with band energies (18 atoms, 6×6×6 k-mesh, bands at 106 k-points): 29 s on 16 vCPUs (AMD EPYC).", "r²SCAN single point with density of states (18 atoms, 4×4×4 k-mesh, 8×8×8 k-mesh for the density of states): 19 s on 16 vCPUs (AMD EPYC).", "r²SCAN+SOC single point with density of states (18 atoms, 4×4×4 k-mesh, 8×8×8 k-mesh for the density of states): 53 s on 16 vCPUs (AMD EPYC).", "Together these used 48 vCPU-minutes."]}}